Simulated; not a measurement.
{"formula": "LiZnP3O9", "space_group": "P2_12_12_1", "property": "elastic stiffness", "method": {"name": "r²SCAN, from the stresses under strains of about 1% with the atoms relaxed, at 0 K", "program": "dft", "known_error": "In our tests of r²SCAN on semiconductors and insulators without moments, the bulk modulus was typically 6% from the measured one (167 crystals), and the shear modulus 4%, mostly too high (57)."}, "notes": ["The constants are the independent ones, in Voigt's notation, with x along a and y in the plane of a and b.", "The first three moduli are a polycrystal's, as Hill's means of Reuss's and Voigt's bounds, and they give the sound speeds and the Debye temperature. The hydrostatic bulk modulus is a single crystal's, in the limit of zero pressure. The minimum conductivity is Cahill's estimate of what vibrations alone would carry in the same solid fully disordered, at high temperature, and isn't the crystal's.", "An elastically stable crystal can still have unstable vibrations.", "The remaining notes are on the crystal's structure and ground state.", "The gap in r²SCAN is typically 20 to 30% too narrow, by our tests."], "structure": {"cell": {"a": 8.345, "b": 8.529, "c": 8.642}, "sites": [["Li", "4a", 0.1521, 0.1346, 0.1162], ["Zn", "4a", 0.1291, 0.8567, 0.342], ["P", "4a", 0.0292, 0.3204, 0.8172], ["P", "4a", 0.1849, 0.4789, 0.3113], ["P", "4a", 0.2025, 0.809, 0.9411], ["O", "4a", 0.0403, 0.7724, 0.8475], ["O", "4a", 0.0885, 0.6143, 0.3677], ["O", "4a", 0.1047, 0.8746, 0.5822], ["O", "4a", 0.1182, 0.383, 0.1811], ["O", "4a", 0.1324, 0.1914, 0.8784], ["O", "4a", 0.14, 0.4641, 0.7642], ["O", "4a", 0.1585, 0.8631, 0.0988], ["O", "4a", 0.1886, 0.0923, 0.3446], ["O", "4a", 0.2246, 0.3645, 0.4537]], "relaxed_in": "r²SCAN", "starting_structure": "a measured one from the Crystallography Open Database"}, "values": {"bulk_modulus_GPa": 86.3, "shear_modulus_GPa": 45.3, "young_modulus_GPa": 116, "poisson_ratio": 0.28, "elastically_stable": true, "elastic_constants_GPa": {"C11": 158, "C12": 65.9, "C13": 58.4, "C22": 146, "C23": 47.9, "C33": 134, "C44": 32.3, "C55": 49.7, "C66": 61.0}, "density_g_per_cm3": 3.34, "hydrostatic_bulk_modulus_GPa": 85.8, "bulk_modulus_bounds_GPa": [85.8, 86.9], "shear_modulus_bounds_GPa": [44.2, 46.3], "universal_anisotropy_index": 0.25, "bulk_over_shear_modulus": 1.91, "young_moduli_along_x_y_z_GPa": [117, 113, 108], "linear_compressibilities_along_x_y_z_per_TPa": [2.9, 3.98, 4.78], "longitudinal_sound_speed_km_per_s": 6.63, "transverse_sound_speed_km_per_s": 3.68, "mean_sound_speed_km_per_s": 4.1, "debye_temperature_K": 549, "minimum_lattice_thermal_conductivity_W_per_m_K": 1.6}, "ground_state": {"method": "r²SCAN", "program": "dft", "energy_above_hull_meV_per_atom": 0, "magnetic_order": "none"}, "run_times": {"this_property": ["r²SCAN relaxation in a fixed cell for the elastic constants, 7 runs (56 atoms, 36 k-points): from 42 s (4 steps) to 2.0 min (6 steps) on 16 vCPUs, summing to 9.7 min."]}}